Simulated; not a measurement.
{"step": "AlH(CH3)2* → AlH(CH3)* + CH3*", "face": "Al₃Ti(110)", "about": "Part of a network of reactions for the thermal atomic layer deposition of Al3Ti on itself. The slab was cut from the crystal at rev-vdW-DF2's lattice (a = 3.833, c = 8.610 Å), and is 8.1 Å thick, with its lowest 57% of atoms held and Al outermost. In rev-vdW-DF2 it had the lowest surface energy of 23 endings of 9 low-index faces that aren't polar, each in its smallest cell, at chemical potentials midway between those of the film's equilibria with its two neighbouring solids. In rev-vdW-DF2's tests of this slab with Cl, CO and an adatom, a finer k-mesh than the energies' moved an energy of adsorption by up to 0.03 eV (1.9%), a wider cell (where the site was the same) by 0.007 eV (0.5%), and more held layers by 0.07 eV (4.5%), where the percentages are of those energies' mean size.", "method": "Plane-wave PAW DFT in our DFT code. rev-vdW-DF2 made the structures and vibrations, from starts that learned potentials proposed, and r²SCAN+rVV10, optB88-vdW and RPBE are single points on those structures. optB88-vdW is close kin to rev-vdW-DF2, so their agreement shows little, and RPBE has no dispersion, so it binds large fragments too weakly. A star marks what is adsorbed. Each fragment is alone in its cell on a clean face, where a film that grows is crowded and rough. Energies are electronic, with no zero-point energy unless they say so. The slab is Al66Ti18, with its lowest 48 atoms held, in a cell of 1.40 nm² by 25 Å, with a dipole correction. Its k-mesh is 2×2 shifted for structures and 3×3 shifted for energies, which are extrapolated from a Gaussian smearing of 0.2 eV. Each energy had a search for lower electronic states. rev-vdW-DF2's also tested for a magnet, and the other methods have spin only where it found one. Wavenumbers are with the slab held still, so by the reduced mass the stretch of a bond to one of its atoms is too low, by up to about half where that atom is much the lighter. Reactants and products are each at their lowest found, and apart, from runs that aren't among those timed here. For a metal complex that any cycle doses, a whole silane, H2, O2, O3 and N2O, that is only among the forms in which it lands from the gas. Free molecules and solids were relaxed in rev-vdW-DF2 too, in cells and meshes of their own, and each method has one cutoff for them and the slab. Atoms count as bonded within 1.22 times the sum of their covalent radii plus 0.1 Å, and hollows of different stacking aren't told apart.", "search": "The learned potential PET-MAD began 18 scans and 40 guesses with the bonds half made, and refined the lowest, which it also tried at 24 other places. Another learned potential climbed from 32 copies of the lowest tops. DFT tried 3 of the lowest paths, and a lower one may exist. Moves between sites and conformers are taken to be faster than the step. One calculator jumped between all these structures, which is the likely cause of any warning on its trajectory's energy.", "known_errors": ["Against 15 barriers of small molecules on Ru, Rh, Ir and NiAl, derived from measurements (three are those of functionals that match molecular beams, one of them RPBE), the mean absolute error was 0.41 eV (46% of the mean size) in rev-vdW-DF2, 0.50 (55%) in r²SCAN+rVV10, 0.35 (39%) in optB88-vdW and 0.16 (18%) in RPBE. On average rev-vdW-DF2 put the 7 from the gas 0.56 eV (77%) too low, the 5 splittings on the surface 0.29 eV (31%) too low and the 3 recombinations 0.28 eV (22%) too high. In rev-vdW-DF2, 29 differences between them of over 0.2 eV (0.87 on average) were 58% off, and 86% had the right sign. So rev-vdW-DF2 missed our pass mark (0.2 eV and 25%, with differences under 50% off and 85% right in sign). RPBE met it. Trends between faces are barely tested. No measured case had a halogen, a precursor or a large ligand, or was on Mo or a silicide.", "In all 26 whole reactions that were checked against tabulated enthalpies (of metal halides, carbonyls and RuO₄), all four methods put the way from the gaseous precursor to the film too far uphill, by a mean 1.6 to 1.9 eV a molecule (47% to 57% of the mean size). Their spread doesn't show this error, and how it's shared among the steps is unknown.", "A random 162 steps were searched again on PET-MAD alone, about three times as hard and from another seed. In rev-vdW-DF2 its top was over 0.1 eV lower (about 14% of a typical barrier) in 24, and that much higher in 11. Only 10 of the lower ones were converged saddles that lead to the products, and those were at most 0.5 eV lower.", "As a test of the program alone, VASP made r²SCAN+rVV10 single points on the same structures for 1099 steps of smaller fragments without spin. Its barriers differed from our DFT code's by a mean 0.004 eV (0.6% of their mean size), and by at most 0.03."], "outcome": "In DFT a rough band between a minimum of the reactants and one of the products showed no saddle above both, so the top is the highest minimum on it.", "top_above_the_reactants_eV": {"rev-vdW-DF2": 0.0, "r²SCAN+rVV10": 0.0, "optB88-vdW": 0.0, "RPBE": 0.0, "range": "0.00 eV, of values near zero (0.00 eV without RPBE)"}, "top_above_the_free_molecule_eV": {"rev-vdW-DF2": -1.48, "r²SCAN+rVV10": -1.71, "optB88-vdW": -1.43, "RPBE": -0.81, "range": "0.90 eV, 66% of their mean size (0.28 eV without RPBE)", "signs": "agree"}, "reaction_energy_eV": {"rev-vdW-DF2": 0.04, "r²SCAN+rVV10": 0.12, "optB88-vdW": 0.02, "RPBE": -0.09, "range": "0.21 eV, of values near zero (0.10 eV without RPBE)", "signs": "differ, but only by RPBE's"}, "rates": {"about": "By transition-state theory, at kT/h over the highest in free energy of the top and the two sides, with no tunnelling, diffusion or count of equivalent paths. Where two fragments meet, a constant is per site, and is to be multiplied by both coverages. The adsorbate's atoms vibrate harmonically on a rigid slab, with imaginary modes and those under 50 cm⁻¹ raised to that, which understates the entropy of what is loosely bound.", "°C": [200, 300, 400], "forward": {"rev-vdW-DF2_zero_point_change_to_the_top_eV": 0.0, "rev-vdW-DF2_prefactor_over_the_top_at_300_°C_per_s": "8.2e+12", "log10_rate_constant_per_s": {"rev-vdW-DF2": [12.8, 12.9, 13.0], "r²SCAN+rVV10": [12.8, 12.9, 13.0], "optB88-vdW": [12.8, 12.9, 13.0], "RPBE": [12.8, 12.9, 13.0], "range": [0.0, 0.0, 0.0], "range_without_RPBE": [0.0, 0.0, 0.0]}}, "backward": {"rev-vdW-DF2_zero_point_change_to_the_top_eV": 0.03, "rev-vdW-DF2_prefactor_over_the_top_at_300_°C_per_s": "8.3e+11", "log10_rate_constant_per_s": {"rev-vdW-DF2": [12.0, 12.0, 12.1], "r²SCAN+rVV10": [12.8, 12.7, 12.6], "optB88-vdW": [11.8, 11.8, 11.9], "RPBE": [10.7, 10.9, 11.1], "range": [2.1, 1.8, 1.5], "range_without_RPBE": [1.0, 0.9, 0.7]}}, "from_the_gas": {"about": "Of an ideal gas that is trapped at every collision, and then either leaves or takes this step, on 15 sites a nm².", "collisions_per_site_and_s_at_10_Pa": [11000.0, 9600.0, 8900.0], "log10_chance_per_collision": {"rev-vdW-DF2": [0.0, 0.0, 0.0], "r²SCAN+rVV10": [0.0, 0.0, 0.0], "optB88-vdW": [0.0, 0.0, 0.0], "RPBE": [0.0, 0.0, -0.1], "range": [0.0, 0.0, 0.1], "range_without_RPBE": [0.0, 0.0, 0.0]}}}, "in_rev-vdW-DF2": {"apart": {"AlH(CH3)2*": "Al to 2 Al and 1 Ti; C to 1 Al; H to 1 Al", "AlH(CH3)*": "Al to 3 Al and 1 Ti; H to 1 Al", "CH3*": "C to 1 Al"}, "along_the_path": {"before": {"eV_against_the_top_on_the_structures_mesh": 0.0, "parting_Al1–C2_Å": 2.31, "bonded": "Al to 2 Al and 1 Ti; C to 1 Al; H to 1 Al"}, "top": {"eV_against_the_top_on_the_structures_mesh": 0.0, "parting_Al1–C2_Å": 2.31, "bonded": "Al to 2 Al and 1 Ti; C to 1 Al; H to 1 Al"}, "after": {"eV_against_the_top_on_the_structures_mesh": -0.01, "parting_Al1–C2_Å": 2.96, "bonded": "Al to 3 Al and 1 Ti; C to 1 Al; H to 1 Al"}}, "at_the_top": {"bonds_to_the_slab_Å": {"Al1–Al(s)": [2.62, 2.64], "Al1–Ti(s)": [2.8], "C2–Al(s)": [2.14], "H10–Al(s)": [1.73]}, "own_bonds_Å": {"Al1–C2": 2.31, "Al1–C6": 1.97, "Al1–H10": 1.81}, "bader_charge_e": -1.08, "bader_charges_e": {"Al1": 1.3, "C2": -0.86, "C6": -0.7}, "work_function_eV": {"clean": 4.3, "with_it": 4.22}, "d_band_centre_of_the_bonded_atoms_when_clean_eV": 1.23, "largest_move_of_a_slab_atom_Å": 0.17, "wavenumbers_cm-1": "58 98 108 120 125 174 195 205 264 379 542 578 615 641 649 664 1081 1172 1188 1349 1384 1386 1396 1406 2912 2915 2967 2988 3000 3003", "structure_Å": "Al1 0.00 0.00 1.49; C2 -1.47 -1.59 2.29; H3 -0.67 -1.57 3.06; H4 -2.33 -1.01 2.66; H5 -1.77 -2.65 2.28; C6 0.10 1.09 3.13; H7 0.94 1.80 3.07; H8 0.23 0.48 4.04; H9 -0.82 1.69 3.25; H10 1.28 -1.26 1.73; Ti(s) -0.04 0.44 -1.28; Al(s) -1.46 -1.72 0.15; Al(s) 1.40 -1.73 0.07"}}, "notes": ["In rev-vdW-DF2, r²SCAN+rVV10 the top lies below the reactants or the products, so the barrier is only the rise to the higher of those."], "run_times": ["a search for a fragment's poses with the learned potential PET-MAD (94 atoms): 1,845 s on 16 vCPUs (Intel Xeon).", "a search for a step's saddles with the learned potential PET-MAD (94 atoms): 963 s on 16 vCPUs (AMD EPYC).", "rev-vdW-DF2 search for a saddle and its ends in our DFT code, with the learned potential PET-MAD choosing the steps, 2 runs (94 atoms): 252 to 965 s each on 16 vCPUs (AMD EPYC).", "rev-vdW-DF2 relaxation of a slab in our DFT code (84 atoms): 22 s on 16 vCPUs (AMD EPYC).", "rev-vdW-DF2 single point on a slab in our DFT code, with a search for lower electronic states, 3 runs (84 to 94 atoms): 16 to 228 s each on 16 vCPUs (AMD EPYC).", "r²SCAN+rVV10 single point on a slab in our DFT code, with a search for lower electronic states, 2 runs (84 to 94 atoms): 87 to 602 s each on 16 vCPUs (AMD EPYC, Intel Xeon).", "optB88-vdW single point on a slab in our DFT code, with a search for lower electronic states, 2 runs (84 to 94 atoms): 23 to 51 s each on 16 vCPUs (AMD EPYC).", "RPBE single point on a slab in our DFT code, with a search for lower electronic states, 2 runs (84 to 94 atoms): 21 to 30 s each on 16 vCPUs (AMD EPYC).", "searches for saddles and their ends with a learned potential, and not DFT (94 atoms): 13 s on one shared H100.", "rev-vdW-DF2 force constants of an adsorbate by finite differences in our DFT code, 2 runs (94 atoms): 324 to 344 s each on 16 vCPUs (AMD EPYC)."]}